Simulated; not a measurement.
{"step": "MoI4* + Si* → MoI3* + SiI*", "covered_by": "Si*, 24 in the cell, or 17.7 a nm²", "face": "Mo₃Si(110)", "about": "Part of a network of reactions for the thermal atomic layer deposition of Mo3Si on itself. The slab was cut from the crystal at rev-vdW-DF2's lattice (a = 4.891 Å), and is 6.7 Å thick, with its lowest 44% of atoms held and Si outermost. In rev-vdW-DF2 it had the lowest surface energy of 15 endings of 5 low-index faces that aren't polar, each in its smallest cell, at chemical potentials midway between those of the film's equilibria with its two neighbouring solids. In rev-vdW-DF2's tests of this slab with Cl, CO and an adatom, a finer k-mesh than the energies' moved an energy of adsorption by up to 0.008 eV (0.5%), a wider cell (where the site was the same) by 0.005 eV (0.3%), and more held layers by 0.05 eV (3.1%), where the percentages are of those energies' mean size.", "method": "Plane-wave PAW DFT in our DFT code. rev-vdW-DF2 made the structures and vibrations, from starts that learned potentials proposed, and r²SCAN+rVV10, optB88-vdW and RPBE are single points on those structures. optB88-vdW is close kin to rev-vdW-DF2, so their agreement shows little. RPBE has no dispersion, so it binds large fragments too weakly, to the slab and to each other. A star marks what is adsorbed. Energies are electronic, with no zero-point energy unless they say so. PET-MAD ran with D3 dispersion. The slab is Mo48Si24, with its lowest 32 atoms held, in a cell of 1.35 nm² by 25 Å, with a dipole correction. Its k-mesh is 2×2 shifted for structures and 3×3 shifted for energies, which are extrapolated from a Gaussian smearing of 0.2 eV. Each energy had a search for lower electronic states. rev-vdW-DF2's also tested for a magnet, and the other methods have spin only where it found one. In a bond or a structure the slab's atoms are marked (s) and the layer's (l), and z is from the slab's highest atom under the layer alone. Atoms count as bonded within 1.22 times the sum of their covalent radii plus 0.1 Å, and hollows of different stacking aren't told apart. Wavenumbers are with the slab held still, so by the reduced mass the stretch of a bond to one of its atoms is too low, by up to about half where that atom is much the lighter. The layer is held still too, so the stretch of a heavy atom's bond to one of its light atoms can be several times too low. The layer serves as the surface. Its atoms stay near their places in the lowest arrangement found in which all touch the slab, and none of the slab's moves by over about 1.8 Å. Each energy is taken against that layer alone. Whatever the equation names is added to the whole layer. Whether such a layer would form, or last at a process's temperature, isn't tested here. Each reactant and product is at its lowest found, in a cell of its own with the whole layer.", "the_layer_alone_in_rev-vdW-DF2": {"copies_by_their_bonds": {"Si to 1 Si": 7, "Si to 3 Mo and 2 Si": 5, "Si to 2 Mo and 2 Si": 4, "Si to 1 Mo": 3, "Si to 2 Mo and 1 Si": 2, "Si to 3 Mo and 1 Si": 2, "Si to 3 Mo and 3 Si": 1}, "contacts_of_bonding_length_between_copies": {"Si–Si": 40}}, "search": "The learned potential PET-MAD began 36 scans and 80 guesses with the bonds half made, and refined the lowest. DFT tried 1 of its lowest paths, and a lower one may exist. Moves between sites are taken to be faster than the step.", "known_errors": ["Against 15 barriers of small molecules on Ru, Rh, Ir and NiAl, derived from measurements (three are those of functionals that match molecular beams, one of them RPBE), the mean absolute error was 0.41 eV (46% of the mean size) in rev-vdW-DF2, 0.50 (55%) in r²SCAN+rVV10, 0.35 (39%) in optB88-vdW and 0.16 (18%) in RPBE. On average rev-vdW-DF2 put the 7 from the gas 0.56 eV (77%) too low, the 5 splittings on the surface 0.29 eV (31%) too low and the 3 recombinations 0.28 eV (22%) too high. In rev-vdW-DF2, 29 differences between them of over 0.2 eV (0.87 on average) were 58% off, and 86% had the right sign. So rev-vdW-DF2 missed our pass mark (0.2 eV and 25%, with differences under 50% off and 85% right in sign). RPBE met it. Trends between faces are barely tested. No measured case had a halogen, a precursor or a large ligand, or was on Mo or a silicide.", "In all 26 whole reactions that were checked against tabulated enthalpies (of metal halides, carbonyls and RuO₄), all four methods put the way from the gaseous precursor to the film too far uphill, by a mean 1.6 to 1.9 eV a molecule (47% to 57% of the mean size). Their spread doesn't show this error, and how it's shared among the steps is unknown.", "That check is of clean faces. Among spectators only two values were checked, water's binding among O on Ru and CO's barrier to burning among O on Rh (with 0.44 of a layer, against the measured 0.5), and the mean absolute error was 0.18 eV (20% of the mean size) in rev-vdW-DF2, 0.33 (37%) in r²SCAN+rVV10, 0.18 (21%) in optB88-vdW and 0.27 (30%) in RPBE. These are too few for a pass.", "A lower arrangement may exist. A fragment that is no step's reactant has seldom had such a start.", "Of 161 random states and tops on covered faces, a search twice as long from another seed found one lower by over 0.1 eV for 29 (18%), by 1.12 eV at most, and only a higher one for 25. It found one for 1 of the 2 that had none.", "In 14 random cases with no spin in the narrower cells, VASP's r²SCAN+rVV10 gave the saddles' heights over their two ends within 0.008 eV of this program's on average (1.0% of their mean size), and 0.04 eV at worst."], "outcome": "On the lowest proposed path DFT couldn't converge this step's saddle, so the barrier is only an estimate, which may be too high or too low. The top is no stationary point: DFT relaxed it with its reacting coordinates held where PET-MAD's path was highest, and with springs on any other bond within the adsorbate that was about to part. Its distances from the slab were held too, as a first relaxation slid away from that point or was otherwise unsound. ", "reaction_energy_eV": {"covered": {"rev-vdW-DF2": -1.21, "r²SCAN+rVV10": -1.6, "optB88-vdW": -1.23, "RPBE": -1.52, "range": "0.39 eV, 28% of their mean size (0.39 eV without RPBE)", "signs": "agree"}, "clean": {"rev-vdW-DF2": -0.47, "r²SCAN+rVV10": -0.52, "optB88-vdW": -0.47, "RPBE": -0.67}}, "in_rev-vdW-DF2": {"apart": {"MoI4*": "Mo to 5 Si; I to 1 Si (×3)", "Si*": "Si to 3 Si", "MoI3*": "Mo to 5 Si; I to 1 Si (×3)", "SiI*": "Si to 3 Si"}, "at_the_top": {"bonds_to_the_slab_Å": {"Mo1–Si(l)": [2.46, 2.47, 2.58, 2.62, 2.67], "I4–Si(l)": [2.55], "I5–Si(l)": [2.61], "Si6–Si(l)": [2.43, 2.47, 2.54, 2.59, 2.65]}, "own_bonds_Å": {"Mo1–I2": 2.83, "Mo1–I3": 2.91, "Mo1–I4": 3.27, "Mo1–I5": 2.96}, "bader_charge_e": -0.74, "bader_charges_e": {"Mo1": 0.55, "I2": -0.41, "I3": -0.34, "I4": -0.35, "I5": -0.35, "Si6": 0.17}, "work_function_eV": {"the_layer_alone": 4.65, "with_it": 4.95}, "wavenumbers_cm-1": "11i 20 36 38 46 56 66 69 93 98 115 125 127 175 183 195 232 263", "structure_Å": "Mo1 0.00 0.00 3.43; I2 1.87 -0.88 5.37; I3 1.42 2.50 3.84; I4 -1.80 -2.40 4.72; I5 -1.68 1.39 5.44; Si6 -0.32 5.87 3.13; Si(l) 1.06 -2.22 2.53; Si(l) -0.46 1.48 1.53; Si(l) -2.53 0.77 3.05; Si(l) -1.19 -1.09 1.41; Si(l) 1.54 -0.07 1.51; Si(l) -2.71 -2.81 2.37; Si(l) -1.21 6.83 0.82; Si(l) -2.68 5.23 2.45; Si(l) 1.88 6.62 2.43; Si(l) -0.68 8.28 2.68; Si(l) 0.27 4.63 0.93"}}, "notes": ["The equation's Si* is a further atom on the whole layer, which is often bound more weakly than the layer's own, and its coverage isn't the layer's. Handing the same piece to the layer's own atoms is another step, the plain splitting.", "The clean face's top is no saddle."], "doubts": ["Some of these results are doubtful; see the notes after them."], "notes_on_the_results": {"doubts": ["MoI4* moves an atom of the slab or the layer by 1.1 Å, so it doesn't simply lie on the face as that was cut.", "On PET-MAD 28 of 64 starts of MoI4* on the clean face broke up, so it may split as it lands. Its state is only the lowest that stayed whole.", "Si* moves distant atoms of the slab or the layer by up to 0.57 Å, so its energy may include a change of the face itself.", "MoI3* moves an atom of the slab or the layer by 1.33 Å, so it doesn't simply lie on the face as that was cut.", "SiI* moves an atom of the slab or the layer by 1.34 Å, so it doesn't simply lie on the face as that was cut.", "The top moves an atom of the slab or the layer by 0.8 Å, so it doesn't simply lie on the face as that was cut."]}, "run_times": ["a search for a fragment's layers with the learned potential PET-MAD (104 atoms): 2,033 s on 16 vCPUs (AMD EPYC).", "anneals by molecular dynamics, and relaxations with a learned potential, and not DFT (96 atoms): 96 s on one shared H100.", "relaxations with a learned potential, and not DFT (96 atoms): 3 s on one shared H100.", "rev-vdW-DF2 relaxation of a slab in our DFT code, 5 runs (96 atoms): 106 to 278 s each on 16 vCPUs (AMD EPYC, Intel Xeon).", "rev-vdW-DF2 single point on a slab in our DFT code, with a search for lower electronic states, 4 runs (96 to 102 atoms): 51 to 782 s each on 16 vCPUs (AMD EPYC, Intel Xeon).", "a search for a fragment's poses with the learned potential PET-MAD (101 atoms): 1,356 s on 16 vCPUs (Intel Xeon).", "a search for a step's saddles with the learned potential PET-MAD (102 atoms): 4,978 s on 16 vCPUs (AMD EPYC).", "rev-vdW-DF2 search for a saddle and its ends in our DFT code, with the learned potential PET-MAD choosing the steps, 2 runs (102 atoms): 1,602 to 8,097 s each on 16 vCPUs (Intel Xeon).", "r²SCAN+rVV10 single point on a slab in our DFT code, with a search for lower electronic states, 2 runs (96 to 102 atoms): 224 to 280 s each on 16 vCPUs (AMD EPYC).", "optB88-vdW single point on a slab in our DFT code, with a search for lower electronic states, 2 runs (96 to 102 atoms): 88 to 100 s each on 16 vCPUs (AMD EPYC, Intel Xeon).", "RPBE single point on a slab in our DFT code, with a search for lower electronic states, 2 runs (96 to 102 atoms): 62 to 63 s each on 16 vCPUs (AMD EPYC, Intel Xeon).", "rev-vdW-DF2 relaxation of a held top in our DFT code, with the learned potential PET-MAD choosing the steps (102 atoms): 254 s on 16 vCPUs (Intel Xeon).", "rev-vdW-DF2 force constants of an adsorbate by finite differences in our DFT code (102 atoms): 935 s on 16 vCPUs (Intel Xeon)."]}